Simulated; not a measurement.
{"formula": "Al5C3N", "space_group": "P6_3/mmc", "property": "surface energy and band edges", "of": {"face": "(1 0 -1 0)", "termination": "Al3C2, with Al4C2N2 at 0.96 Å beneath it as cut"}, "method": {"name": "r²SCAN on a slab, with HSE06 for the band edges that are marked so", "program": "dft", "known_error": "In our tests on ten faces, ionisation energies were on average 0.4 eV off in HSE06 and 0.8 in r²SCAN, and up to 1.1 and 1.7 too low (MgO), and seven faces' affinities 0.3 and 0.4 eV off on average, and up to 0.9 and 1.2; the surface energy is untested."}, "notes": ["The band edges are the crystal's own, and leave out the face's states in the gap.", "The cut breaks 11.6 Al–C (1.94 to 2.16 Å) and 2.9 Al–N (1.92 Å) bonds per nm², for the two new faces together.", "The slab is bare and stoichiometric. A learned potential (PET-OMat) chose its cut and starting positions, from which r²SCAN relaxed it, with its middle held. A reconstruction may have been missed.", "The remaining notes are on the crystal's structure and ground state.", "A measured crystal that otherwise matches it is reported with a distortion to a lower symmetry, which the calculated one lacks.", "The gap in r²SCAN is typically 20 to 30% too narrow, by our tests."], "caution": "Some of these results are doubtful; see the notes after them.", "values": {"surface_energy_J_per_m2": 1.82, "ionisation_energy_eV": 4.8, "electron_affinity_eV": 2.96, "ionisation_energy_hse06_eV": 5.12, "electron_affinity_hse06_eV": 2.8, "gap_at_face_eV": 1.21, "filled_surface_states_above_valence_top_eV": 0.63, "tensile_surface_stress_averaged_over_directions_N_per_m": 0.2, "outer_atoms_move_out_from_slab_middle_A": {"Al": {"least": -0.2, "greatest": -0.04}, "C": 0.06}}, "structure": {"cell": {"a": 3.328, "c": 20.804}, "sites": [["Al", "2c", "1/3", "2/3", 0.25], ["Al", "4e", 0, 0, 0.1541], ["Al", "4f", "1/3", "2/3", 0.0479], ["C", "2a", 0, 0, 0], ["C", "4f", "1/3", "2/3", 0.1401], ["N", "2b", 0, 0, 0.25]], "relaxed_in": "r²SCAN", "starting_structure": "a measured one from the Crystallography Open Database", "slab": {"atoms": 108, "thickness_A": 17.3, "surface_cell": {"a": 3.33, "b": 20.8, "gamma": 90.0}}}, "ground_state": {"method": "r²SCAN", "program": "dft", "energy_above_hull_meV_per_atom": 46, "magnetic_order": "none"}, "notes_on_the_results": {"notes": ["The surface stress isn't converged with thickness: a thinner slab gives -0.1 N/m.", "The remaining notes are on the crystal's structure and ground state.", "The crystal's relaxation began in space group P6_3mc with 18 atoms in the primitive cell, and ended within 0.03 Å of the higher symmetry of space group P6_3/mmc."]}, "run_times": {"this_property": ["The learned potential PET-OMat, first guess at the structure, which DFT may not use (18 atoms): 8 s on 4 vCPUs (Intel Xeon).", "The learned potential PET-OMat, screening and relaxations of candidate slabs, 4 runs: from 53 s (at most 128 atoms, 1 face) to 5.7 min (at most 200 atoms, 4 faces) on 16 vCPUs (AMD EPYC), summing to 12 min.", "r²SCAN single point, 8 runs: from 3 s (18 atoms, 98 k-points) to 51 s (72 atoms, 4 k-points, cell with vacuum) on 4 vCPUs (AMD EPYC), summing to 2.3 min.", "r²SCAN single point, 6 runs: from 22 s (18 atoms, 1,224 k-points) to 2.7 min (108 atoms, 51 k-points, cell with vacuum) on 16 vCPUs (AMD EPYC), summing to 5.2 min.", "r²SCAN relaxation in a fixed cell (18 atoms, 25 k-points, cell with vacuum, 3 steps): 13 s on 4 vCPUs (AMD EPYC).", "r²SCAN relaxation in a fixed cell, 6 runs (cell with vacuum): from 12 s (36 atoms, 25 k-points, 2 steps) to 12 min (108 atoms, 14 k-points, 10 steps) on 16 vCPUs (AMD EPYC), summing to 31 min.", "r²SCAN single point with band energies, 3 runs (cell with vacuum): from 11 s (36 atoms, 49 k-points, bands at 19 k-points) to 4.8 min (108 atoms, 51 k-points, bands at 16 k-points) on 16 vCPUs (AMD EPYC), summing to 6.3 min.", "r²SCAN single point with band energies, 2 runs (18 atoms, bands at 1 k-point): 4 s (49 k-points) and 5 s (98 k-points) on 4 vCPUs (AMD EPYC).", "HSE06 single point with band energies (18 atoms, 98 k-points, bands at 1 k-point): 22 s on 16 vCPUs (AMD EPYC).", "HSE06 single point, 3 runs (cell with vacuum): from 14 s (18 atoms, 16 k-points) to 16 min (72 atoms, 7 k-points) on 16 vCPUs (AMD EPYC), summing to 22 min.", "Together these used 21 vCPU-hours.", "These runs were for 3 cuts of its faces together."]}}